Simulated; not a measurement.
{"material": "amorphous GaYO₃ on SiGe", "family": "amorphous insulators on silicon, germanium and other cubic channels", "design": {"channel": "SiGe", "host": "Ga", "guest": "Y", "share": 0.5, "nitrogen": 0}, "what": "one periodic stack of amorphous GaYO₃ and SiGe(001), with two interfaces", "formula": "Ga25Y25Ge44O91Si44", "method": "A stack is periodic, with two abrupt interfaces on SiGe(001), and has no native oxide, interlayer, hydrogen or fixed charge. The insulator has just enough extra anions to take the electrons of the faces' cut bonds. The channel is an unstrained, ordered cell of eight atoms, and not a random alloy. The insulator was melted and quenched between the faces by the learned potential PET-MAD, with every mass set to 25 u, under restraints that keep the channel whole, its back bonds free of anions, the anions apart and the film unpolarised. Then r²SCAN relaxed it for up to about eight steps at one k-point, with the channel's inner planes held, and lined up the two sides by the potentials at their atoms. The insulator's edges are medians over 6 cells of the glass alone, which PET-MAD quenched and r²SCAN relaxed. They are from PBE0 with 1/ε∞ of exact exchange, in one snapshot of PET-MAD's zero-point and 300 K vibrations. The channel's edges are HSE06's at r²SCAN's lattice, with the valence edge raised as spin–orbit coupling raises r²SCAN's. The code is our DFT code, but for the channel's lattice and spin–orbit shift and the glass's ε∞, which are VASP's.", "check_against_measurements": {"summary": "This method failed its check, against internal photoemission from one group on 12 channels and photoemission from seven groups on silicon. Between channels, a change in the insulator's conduction edge over the channel's valence edge was 0.68 eV off (root mean square), where 0.5 was allowed and predicting no change gives 0.70. A change of insulator was 0.69 eV off for electrons, against 0.64, and 0.87 for holes, against 0.92. Without silica, both were about twice as far off as predicting no change. Against internal photoemission, the conduction edges of insulators other than silica lay 0.5 eV too low on silicon, on average, and 0.5 eV too high on germanium. Barriers for holes were 0.7 eV too high on average, and Al₂O₃'s and HfO₂'s on silicon 0.9 to 2.3 eV too high. Nine of the alloy channels weren't compared, SiGe among them. The channel's gap, which the barrier for electrons subtracts, is unchecked, as are the density, the permittivity and the bonds.", "properties": {}}, "caveats": ["The potential feels no long-range field, and it sets where the ions near the interface end up, and so the interface's dipole. Melting eight pairs again in r²SCAN moved their mean barriers by up to 0.7 eV, and the standard errors leave that out.", "A stack has a gap if r²SCAN gives it over 0.3 eV at its one k-point. The others are averaged in, and the mean is unsound if they are the majority.", "By our own rule, a cell is partly crystallised if its cations' strongest Bragg peak is over half a perfect crystal's. Glassy ones have 0.15 to 0.4 of it, and some lie between.", "The hybrid's gaps of these glasses can miss those of real films by about 2 eV either way. Silica's is 9.9 eV against a measured 8.9 (Afanas'ev and Stesmans, 2000)."], "this_stack": {"electron_barrier_ev": 1.241, "hole_barrier_ev": 3.302, "r2scan_gap_at_one_k_point_ev": 0.885}, "mean_of_all_stacks": {"electron_barrier_ev": 0.997, "hole_barrier_ev": 3.546, "percent_with_a_gap": 90.0}, "partly_crystallised": false, "strongest_bragg_peak_of_the_cations": 0.199, "mean_atom_of_the_channel_faces": {"bonds_to_insulator_anions": 2.062, "bonds_to_insulator_cations": 0.062, "bonds_along_the_face": 0.0, "share_with_under_four_bonds": 0.0}, "largest_force_left_ev_angstrom": 0.132, "quench_ps": 14.4, "structure_from_learned_potential": {"lattice_angstrom": [[11.106, 0.0, 0.0], [0.0, 11.106, 0.0], [0.0, 0.0, 31.577]], "sites_fractional": [["Si", 0.0638, 0.007, 0.4581], ["Ge", 0.2386, 0.232, 0.4339], ["Si", 0.0067, 0.4511, 0.4552], ["Ge", 0.2699, 0.7642, 0.4295], ["Si", 0.4819, 0.9637, 0.4399], ["Ge", 0.7806, 0.2635, 0.4363], ["Si", 0.5389, 0.5062, 0.4445], ["Ge", 0.7334, 0.7312, 0.4379], ["Si", 0.1194, 0.375, 0.3963], ["Ge", 0.3876, 0.1158, 0.395], ["Si", 0.1206, 0.8866, 0.3962], ["Ge", 0.3937, 0.6112, 0.3974], ["Si", 0.6369, 0.3813, 0.3947], ["Ge", 0.8981, 0.1042, 0.3993], ["Si", 0.62, 0.869, 0.3933], ["Ge", 0.8998, 0.6133, 0.4053], ["Si", 0.9994, 0.2458, 0.3527], ["Ge", 0.2477, 0.0037, 0.3508], ["Si", 0.0029, 0.75, 0.3551], ["Ge", 0.2484, 0.501, 0.3536], ["Si", 0.5082, 0.2525, 0.3531], ["Ge", 0.749, 0.0044, 0.3532], ["Si", 0.5008, 0.7445, 0.3507], ["Ge", 0.7606, 0.5092, 0.353], ["Si", 0.1223, 0.125, 0.3077], ["Ge", 0.3778, 0.375, 0.3077], ["Si", 0.1223, 0.625, 0.3077], ["Ge", 0.3778, 0.875, 0.3077], ["Si", 0.6223, 0.125, 0.3077], ["Ge", 0.8778, 0.375, 0.3077], ["Si", 0.6223, 0.625, 0.3077], ["Ge", 0.8778, 0.875, 0.3077], ["Si", 0.0027, 0.0, 0.2638], ["Ge", 0.2472, 0.25, 0.2638], ["Si", 0.0027, 0.5, 0.2638], ["Ge", 0.2472, 0.75, 0.2638], ["Si", 0.5027, 0.0, 0.2638], ["Ge", 0.7472, 0.25, 0.2638], ["Si", 0.5027, 0.5, 0.2638], ["Ge", 0.7472, 0.75, 0.2638], ["Si", 0.1223, 0.375, 0.2198], ["Ge", 0.3778, 0.125, 0.2198], ["Si", 0.1223, 0.875, 0.2198], ["Ge", 0.3778, 0.625, 0.2198], ["Si", 0.6223, 0.375, 0.2198], ["Ge", 0.8778, 0.125, 0.2198], ["Si", 0.6223, 0.875, 0.2198], ["Ge", 0.8778, 0.625, 0.2198], ["Si", 0.0027, 0.25, 0.1759], ["Ge", 0.2472, 0.0, 0.1759], ["Si", 0.0027, 0.75, 0.1759], ["Ge", 0.2472, 0.5, 0.1759], ["Si", 0.5027, 0.25, 0.1759], ["Ge", 0.7472, 0.0, 0.1759], ["Si", 0.5027, 0.75, 0.1759], ["Ge", 0.7472, 0.5, 0.1759], ["Si", 0.1223, 0.125, 0.1319], ["Ge", 0.3778, 0.375, 0.1319], ["Si", 0.1223, 0.625, 0.1319], ["Ge", 0.3778, 0.875, 0.1319], ["Si", 0.6223, 0.125, 0.1319], ["Ge", 0.8778, 0.375, 0.1319], ["Si", 0.6223, 0.625, 0.1319], ["Ge", 0.8778, 0.875, 0.1319], ["Si", 0.0001, 0.0028, 0.0863], ["Ge", 0.2463, 0.2521, 0.0855], ["Si", 0.0013, 0.5012, 0.0881], ["Ge", 0.2434, 0.7503, 0.0895], ["Si", 0.5028, 0.0021, 0.0872], ["Ge", 0.7446, 0.2522, 0.087], ["Si", 0.4967, 0.5052, 0.086], ["Ge", 0.7402, 0.7566, 0.0878], ["Si", 0.1125, 0.3737, 0.0415], ["Ge", 0.3884, 0.1339, 0.0426], ["Si", 0.1183, 0.8689, 0.0453], ["Ge", 0.3607, 0.6269, 0.0423], ["Si", 0.6215, 0.3836, 0.0431], ["Ge", 0.8728, 0.1265, 0.0412], ["Si", 0.6174, 0.8775, 0.0407], ["Ge", 0.8781, 0.6377, 0.0482], ["Si", 0.9703, 0.2711, 0.9969], ["Ge", 0.2642, 0.9841, 0.0066], ["Si", 0.9975, 0.7482, 0.9998], ["Ge", 0.1969, 0.5294, 0.996], ["Si", 0.5254, 0.248, 0.9976], ["Ge", 0.7261, 0.0229, 0.993], ["Si", 0.4774, 0.762, 0.0014], ["Ge", 0.7717, 0.4993, 0.0023], ["O", 0.5888, 0.352, 0.5587], ["Ga", 0.8996, 0.3878, 0.8267], ["O", 0.052, 0.4486, 0.8485], ["O", 0.9917, 0.2112, 0.9511], ["Ga", 0.2263, 0.1152, 0.5191], ["O", 0.2347, 0.7538, 0.9385], ["Ga", 0.2729, 0.5691, 0.7415], ["O", 0.816, 0.2847, 0.5981], ["O", 0.8869, 0.4781, 0.7764], ["Y", 0.7819, 0.3636, 0.5378], ["O", 0.8841, 0.3879, 0.9828], ["Y", 0.9728, 0.2898, 0.6369], ["O", 0.1755, 0.6392, 0.5562], ["O", 0.2466, 0.9548, 0.6493], ["O", 0.5509, 0.5979, 0.582], ["O", 0.536, 0.0223, 0.4832], ["Ga", 0.1934, 0.7911, 0.5213], ["O", 0.9149, 0.9749, 0.7494], ["O", 0.6298, 0.0956, 0.776], ["Ga", 0.1125, 0.5932, 0.8236], ["O", 0.2305, 0.5122, 0.7926], ["Ga", 0.0429, 0.6946, 0.6914], ["Y", 0.5738, 0.9392, 0.8882], ["O", 0.0634, 0.8335, 0.5604], ["O", 0.1892, 0.707, 0.4729], ["Ga", 0.6639, 0.93, 0.791], ["Ga", 0.7779, 0.913, 0.6046], ["Ga", 0.4789, 0.4461, 0.5875], ["O", 0.9792, 0.6749, 0.893], ["Y", 0.7459, 0.3416, 0.742], ["O", 0.8822, 0.6758, 0.7052], ["O", 0.9326, 0.8309, 0.9659], ["Y", 0.3837, 0.7721, 0.8205], ["Y", 0.4048, 0.2261, 0.8989], ["O", 0.2951, 0.2412, 0.4872], ["Ga", 0.2638, 0.0765, 0.7967], ["O", 0.912, 0.375, 0.6949], ["Y", 0.9829, 0.6394, 0.5801], ["O", 0.4568, 0.0959, 0.6277], ["O", 0.6601, 0.8716, 0.558], ["O", 0.0307, 0.7038, 0.7961], ["Ga", 0.1234, 0.7575, 0.8956], ["O", 0.1726, 0.9676, 0.4938], ["O", 0.6092, 0.4727, 0.7213], ["O", 0.5542, 0.5442, 0.8897], ["O", 0.3542, 0.7163, 0.7405], ["Y", 0.633, 0.2069, 0.6188], ["O", 0.3923, 0.8789, 0.9859], ["O", 0.4864, 0.9749, 0.7108], ["Y", 0.4822, 0.965, 0.5618], ["Y", 0.2666, 0.1278, 0.6194], ["Ga", 0.787, 0.7412, 0.6639], ["O", 0.4983, 0.3666, 0.6393], ["O", 0.8426, 0.3786, 0.8818], ["O", 0.1846, 0.2826, 0.6589], ["O", 0.7687, 0.5606, 0.9497], ["O", 0.0224, 0.1226, 0.6788], ["Y", 0.2292, 0.4848, 0.6444], ["Ga", 0.0079, 0.4387, 0.7373], ["O", 0.2183, 0.2473, 0.8907], ["Ga", 0.143, 0.2083, 0.7115], ["O", 0.2157, 0.49, 0.9426], ["Y", 0.969, 0.4987, 0.9184], ["O", 0.3548, 0.636, 0.638], ["O", 0.8844, 0.3709, 0.4666], ["O", 0.4924, 0.4161, 0.4798], ["O", 0.1154, 0.1132, 0.5647], ["Ga", 0.5532, 0.1272, 0.7229], ["O", 0.6384, 0.1636, 0.9804], ["O", 0.4481, 0.2487, 0.7311], ["O", 0.499, 0.611, 0.8029], ["O", 0.1164, 0.556, 0.7139], ["O", 0.23, 0.0919, 0.7377], ["O", 0.628, 0.6142, 0.465], ["Y", 0.8764, 0.8717, 0.8987], ["O", 0.0746, 0.9092, 0.8831], ["O", 0.807, 0.9156, 0.8239], ["O", 0.1258, 0.1302, 0.8238], ["O", 0.1071, 0.148, 0.4529], ["O", 0.4629, 0.844, 0.6206], ["O", 0.3457, 0.4723, 0.7033], ["O", 0.3831, 0.8633, 0.4534], ["Ga", 0.177, 0.4751, 0.5476], ["O", 0.0602, 0.6208, 0.9825], ["Ga", 0.6469, 0.6432, 0.9216], ["O", 0.4101, 0.029, 0.9104], ["O", 0.3803, 0.4146, 0.861], ["Y", 0.7764, 0.2013, 0.9068], ["O", 0.7452, 0.0047, 0.9369], ["O", 0.9498, 0.0024, 0.4915], ["O", 0.423, 0.794, 0.8896], ["O", 0.907, 0.0909, 0.8784], ["O", 0.6696, 0.2135, 0.6929], ["O", 0.2269, 0.6688, 0.8586], ["O", 0.6054, 0.3547, 0.8077], ["Ga", 0.4843, 0.3792, 0.6985], ["Y", 0.6903, 0.6842, 0.5389], ["Y", 0.8833, 0.7867, 0.7695], ["O", 0.7137, 0.2203, 0.4866], ["O", 0.3813, 0.1811, 0.8204], ["Y", 0.5041, 0.231, 0.5098], ["O", 0.5201, 0.6767, 0.9624], ["O", 0.8328, 0.5514, 0.543], ["O", 0.6989, 0.7833, 0.9005], ["O", 0.0862, 0.4571, 0.498], ["Y", 0.2184, 0.3304, 0.8266], ["O", 0.1095, 0.3156, 0.7542], ["O", 0.6048, 0.1558, 0.871], ["Ga", 0.51, 0.6861, 0.6291], ["O", 0.2871, 0.9172, 0.7908], ["O", 0.5331, 0.9037, 0.8234], ["O", 0.6241, 0.7104, 0.6709], ["O", 0.8738, 0.8887, 0.6578], ["Y", 0.5575, 0.6556, 0.7381], ["O", 0.6729, 0.0036, 0.6363], ["O", 0.7592, 0.8078, 0.4861], ["Ga", 0.973, 0.971, 0.6952], ["Ga", 0.5234, 0.9629, 0.655], ["Ga", 0.5526, 0.198, 0.8156], ["Y", 0.9357, 0.0794, 0.8083], ["Y", 0.282, 0.9063, 0.7195], ["O", 0.8612, 0.0129, 0.5692], ["O", 0.088, 0.8444, 0.7091], ["O", 0.8532, 0.25, 0.7982], ["Y", 0.7398, 0.0096, 0.5105], ["O", 0.3214, 0.8504, 0.551], ["O", 0.6166, 0.1149, 0.5541], ["O", 0.096, 0.6646, 0.638], ["O", 0.8069, 0.7341, 0.6039], ["O", 0.2094, 0.0089, 0.9551], ["Y", 0.0994, 0.1019, 0.9031], ["O", 0.3129, 0.4214, 0.5779], ["O", 0.6844, 0.7971, 0.7565], ["O", 0.0653, 0.4416, 0.5942], ["Ga", 0.5208, 0.4761, 0.8358], ["Y", 0.2489, 0.7894, 0.6115], ["Ga", 0.3264, 0.8919, 0.9272], ["O", 0.3603, 0.1232, 0.5527], ["Y", 0.36, 0.5922, 0.909], ["Ga", 0.0119, 0.9876, 0.5488], ["O", 0.4578, 0.3087, 0.9588]]}, "structure_after_r2scan": {"lattice_angstrom": [[11.106, 0.0, 0.0], [0.0, 11.106, 0.0], [0.0, 0.0, 31.577]], "sites_fractional": [["Si", 0.0612, 0.0066, 0.4561], ["Ge", 0.239, 0.23, 0.433], ["Si", 0.0069, 0.4513, 0.4533], ["Ge", 0.2731, 0.763, 0.4294], ["Si", 0.4835, 0.9628, 0.4391], ["Ge", 0.7825, 0.2622, 0.4357], ["Si", 0.5398, 0.5031, 0.443], ["Ge", 0.7322, 0.7295, 0.4372], ["Si", 0.1211, 0.3726, 0.3957], ["Ge", 0.3888, 0.1153, 0.3949], ["Si", 0.1245, 0.8826, 0.3968], ["Ge", 0.3935, 0.61, 0.3974], ["Si", 0.6394, 0.3782, 0.3943], ["Ge", 0.8983, 0.1027, 0.3994], ["Si", 0.6212, 0.8668, 0.3928], ["Ge", 0.8994, 0.6148, 0.406], ["Si", 0.9985, 0.2445, 0.3521], ["Ge", 0.2475, 0.0024, 0.3507], ["Si", 0.0028, 0.7503, 0.355], ["Ge", 0.2485, 0.5004, 0.3529], ["Si", 0.5081, 0.2524, 0.3525], ["Ge", 0.7489, 0.0034, 0.3527], ["Si", 0.4998, 0.7438, 0.3504], ["Ge", 0.761, 0.5085, 0.3528], ["Si", 0.1223, 0.125, 0.3077], ["Ge", 0.3778, 0.375, 0.3077], ["Si", 0.1223, 0.625, 0.3077], ["Ge", 0.3778, 0.875, 0.3077], ["Si", 0.6223, 0.125, 0.3077], ["Ge", 0.8778, 0.375, 0.3077], ["Si", 0.6223, 0.625, 0.3077], ["Ge", 0.8778, 0.875, 0.3077], ["Si", 0.0027, 0.0, 0.2638], ["Ge", 0.2472, 0.25, 0.2638], ["Si", 0.0027, 0.5, 0.2638], ["Ge", 0.2472, 0.75, 0.2638], ["Si", 0.5027, 0.0, 0.2638], ["Ge", 0.7472, 0.25, 0.2638], ["Si", 0.5027, 0.5, 0.2638], ["Ge", 0.7472, 0.75, 0.2638], ["Si", 0.1223, 0.375, 0.2198], ["Ge", 0.3778, 0.125, 0.2198], ["Si", 0.1223, 0.875, 0.2198], ["Ge", 0.3778, 0.625, 0.2198], ["Si", 0.6223, 0.375, 0.2198], ["Ge", 0.8778, 0.125, 0.2198], ["Si", 0.6223, 0.875, 0.2198], ["Ge", 0.8778, 0.625, 0.2198], ["Si", 0.0027, 0.25, 0.1759], ["Ge", 0.2472, 0.0, 0.1759], ["Si", 0.0027, 0.75, 0.1759], ["Ge", 0.2472, 0.5, 0.1759], ["Si", 0.5027, 0.25, 0.1759], ["Ge", 0.7472, 0.0, 0.1759], ["Si", 0.5027, 0.75, 0.1759], ["Ge", 0.7472, 0.5, 0.1759], ["Si", 0.1223, 0.125, 0.1319], ["Ge", 0.3778, 0.375, 0.1319], ["Si", 0.1223, 0.625, 0.1319], ["Ge", 0.3778, 0.875, 0.1319], ["Si", 0.6223, 0.125, 0.1319], ["Ge", 0.8778, 0.375, 0.1319], ["Si", 0.6223, 0.625, 0.1319], ["Ge", 0.8778, 0.875, 0.1319], ["Si", 0.0004, 0.0017, 0.0865], ["Ge", 0.247, 0.2517, 0.0858], ["Si", 0.0009, 0.5008, 0.0881], ["Ge", 0.2448, 0.7489, 0.0895], ["Si", 0.5018, 0.0021, 0.0871], ["Ge", 0.7454, 0.2513, 0.087], ["Si", 0.4963, 0.5046, 0.0862], ["Ge", 0.7412, 0.7558, 0.0883], ["Si", 0.1124, 0.3716, 0.0413], ["Ge", 0.3875, 0.1341, 0.0419], ["Si", 0.1196, 0.8682, 0.0453], ["Ge", 0.361, 0.6243, 0.0414], ["Si", 0.6216, 0.3829, 0.043], ["Ge", 0.873, 0.1244, 0.0408], ["Si", 0.6175, 0.8756, 0.041], ["Ge", 0.8777, 0.6363, 0.0478], ["Si", 0.9702, 0.2693, 0.9969], ["Ge", 0.2652, 0.9824, 0.0067], ["Si", 0.0004, 0.7461, 0.0002], ["Ge", 0.197, 0.525, 0.9956], ["Si", 0.5256, 0.2481, 0.9977], ["Ge", 0.7235, 0.023, 0.9939], ["Si", 0.4772, 0.7611, 0.0015], ["Ge", 0.7722, 0.4968, 0.0023], ["O", 0.5907, 0.352, 0.5578], ["Ga", 0.9022, 0.3844, 0.8266], ["O", 0.0547, 0.4462, 0.848], ["O", 0.9926, 0.2106, 0.9508], ["Ga", 0.2271, 0.1128, 0.5184], ["O", 0.2362, 0.7511, 0.9378], ["Ga", 0.274, 0.5679, 0.7408], ["O", 0.8175, 0.2828, 0.5975], ["O", 0.8882, 0.4743, 0.7762], ["Y", 0.7839, 0.3618, 0.537], ["O", 0.8831, 0.3852, 0.9824], ["Y", 0.9736, 0.288, 0.6364], ["O", 0.1764, 0.6378, 0.5558], ["O", 0.2484, 0.9563, 0.6486], ["O", 0.5498, 0.5992, 0.581], ["O", 0.5379, 0.0219, 0.4825], ["Ga", 0.1942, 0.791, 0.5209], ["O", 0.9189, 0.9711, 0.7493], ["O", 0.63, 0.0938, 0.7757], ["Ga", 0.1151, 0.5899, 0.8227], ["O", 0.2332, 0.509, 0.7917], ["Ga", 0.0436, 0.6924, 0.691], ["Y", 0.5753, 0.937, 0.8881], ["O", 0.0625, 0.8315, 0.5591], ["O", 0.1917, 0.7061, 0.4728], ["Ga", 0.6645, 0.9279, 0.7905], ["Ga", 0.7785, 0.912, 0.6041], ["Ga", 0.48, 0.4464, 0.5862], ["O", 0.9802, 0.672, 0.893], ["Y", 0.7476, 0.3382, 0.7416], ["O", 0.8829, 0.676, 0.705], ["O", 0.936, 0.8276, 0.9657], ["Y", 0.3859, 0.7696, 0.8201], ["Y", 0.4071, 0.2239, 0.8989], ["O", 0.2951, 0.2383, 0.4864], ["Ga", 0.2659, 0.0738, 0.7964], ["O", 0.9125, 0.3728, 0.6946], ["Y", 0.9832, 0.6383, 0.5789], ["O", 0.4579, 0.0975, 0.6272], ["O", 0.6603, 0.8702, 0.5577], ["O", 0.033, 0.6998, 0.7948], ["Ga", 0.1247, 0.7544, 0.8952], ["O", 0.1704, 0.9679, 0.493], ["O", 0.6115, 0.4696, 0.7208], ["O", 0.5551, 0.5447, 0.8892], ["O", 0.3559, 0.7151, 0.7398], ["Y", 0.6341, 0.207, 0.6179], ["O", 0.3928, 0.8775, 0.9855], ["O", 0.4858, 0.9756, 0.7105], ["Y", 0.4832, 0.9652, 0.5618], ["Y", 0.2676, 0.1286, 0.6185], ["Ga", 0.7872, 0.7414, 0.6637], ["O", 0.5007, 0.3677, 0.6381], ["O", 0.8471, 0.3747, 0.8819], ["O", 0.1852, 0.2831, 0.6584], ["O", 0.769, 0.5585, 0.9497], ["O", 0.0245, 0.1208, 0.6783], ["Y", 0.2294, 0.4853, 0.643], ["Ga", 0.0091, 0.4365, 0.737], ["O", 0.2204, 0.2447, 0.8906], ["Ga", 0.1449, 0.207, 0.711], ["O", 0.2136, 0.4888, 0.9416], ["Y", 0.9719, 0.4964, 0.9189], ["O", 0.3537, 0.637, 0.6368], ["O", 0.8844, 0.3714, 0.4651], ["O", 0.4919, 0.4145, 0.4787], ["O", 0.1163, 0.111, 0.5641], ["Ga", 0.5529, 0.1273, 0.7228], ["O", 0.6374, 0.1624, 0.9801], ["O", 0.4465, 0.2484, 0.7292], ["O", 0.5006, 0.608, 0.8021], ["O", 0.1173, 0.5537, 0.7132], ["O", 0.2305, 0.0898, 0.7376], ["O", 0.6284, 0.6119, 0.4634], ["Y", 0.8784, 0.8693, 0.8997], ["O", 0.0763, 0.9063, 0.8823], ["O", 0.8079, 0.9135, 0.8232], ["O", 0.1284, 0.1284, 0.8236], ["O", 0.1061, 0.1473, 0.4513], ["O", 0.4621, 0.845, 0.6209], ["O", 0.3486, 0.4744, 0.7018], ["O", 0.3847, 0.8633, 0.4532], ["Ga", 0.1771, 0.4741, 0.5463], ["O", 0.0619, 0.6186, 0.9827], ["Ga", 0.6478, 0.6426, 0.9216], ["O", 0.4106, 0.0265, 0.9095], ["O", 0.3824, 0.411, 0.8607], ["Y", 0.78, 0.1985, 0.9076], ["O", 0.7469, 0.0027, 0.938], ["O", 0.9483, 0.0016, 0.4904], ["O", 0.4241, 0.7924, 0.8892], ["O", 0.9085, 0.0866, 0.8787], ["O", 0.6699, 0.2116, 0.6925], ["O", 0.2284, 0.666, 0.858], ["O", 0.6065, 0.3521, 0.8078], ["Ga", 0.4854, 0.3791, 0.6972], ["Y", 0.6897, 0.6834, 0.5382], ["Y", 0.8837, 0.7841, 0.7698], ["O", 0.7158, 0.2187, 0.486], ["O", 0.384, 0.178, 0.8202], ["Y", 0.5045, 0.23, 0.5091], ["O", 0.5204, 0.6784, 0.9617], ["O", 0.8314, 0.5499, 0.5428], ["O", 0.701, 0.7815, 0.8999], ["O", 0.0852, 0.4569, 0.4967], ["Y", 0.2214, 0.3277, 0.8266], ["O", 0.1104, 0.3134, 0.7538], ["O", 0.6077, 0.153, 0.8713], ["Ga", 0.5095, 0.6869, 0.6284], ["O", 0.2897, 0.9147, 0.7902], ["O", 0.5353, 0.9009, 0.8233], ["O", 0.6247, 0.7079, 0.6702], ["O", 0.872, 0.8898, 0.6581], ["Y", 0.5579, 0.6522, 0.7373], ["O", 0.6721, 0.0033, 0.6349], ["O", 0.7556, 0.8075, 0.4853], ["Ga", 0.9758, 0.9691, 0.6949], ["Ga", 0.5235, 0.9645, 0.6548], ["Ga", 0.5553, 0.1952, 0.8161], ["Y", 0.9383, 0.0753, 0.8084], ["Y", 0.2836, 0.9052, 0.7191], ["O", 0.8621, 0.0106, 0.5686], ["O", 0.0914, 0.8428, 0.7074], ["O", 0.8562, 0.2461, 0.7982], ["Y", 0.7399, 0.0081, 0.51], ["O", 0.3203, 0.8518, 0.5513], ["O", 0.6171, 0.1147, 0.5535], ["O", 0.0948, 0.6632, 0.6372], ["O", 0.8079, 0.7334, 0.6038], ["O", 0.2105, 0.0058, 0.9549], ["Y", 0.1016, 0.0993, 0.9033], ["O", 0.3139, 0.4215, 0.5765], ["O", 0.6847, 0.7946, 0.756], ["O", 0.0661, 0.4399, 0.5932], ["Ga", 0.522, 0.4743, 0.8356], ["Y", 0.2469, 0.7904, 0.6113], ["Ga", 0.3275, 0.8897, 0.927], ["O", 0.3613, 0.1228, 0.552], ["Y", 0.3611, 0.591, 0.9095], ["Ga", 0.0125, 0.9864, 0.5473], ["O", 0.4593, 0.3078, 0.9583]]}, "definitions": "The barrier for holes is the channel's valence edge less the insulator's, and that for electrons is the insulator's conduction edge less the channel's. By our own rule, the glass's valence edge passes over one filled level for every 20 anions, which in oxides usually puts it 0.2 to 0.7 eV under the highest, and with nitrogen can put it further. Its conduction edge passes over up to as many empty levels that are spread over fewer than ten atoms.", "run_times": ["r²SCAN and HSE06 on the channel's crystal in our DFT code (8 atoms): 40 s on 16 vCPUs (AMD EPYC).", "melt, quench and vibrations of the glass with PET-MAD, 6 runs (110 atoms): 2,255 to 2,352 s each on 4 vCPUs (AMD EPYC).", "r²SCAN relaxation of the glass in our DFT code, 6 runs (110 atoms): 158 to 882 s each on 16 vCPUs (AMD EPYC, Intel Xeon).", "levels of the glass in our DFT code, once with HSE06 and twice with dielectric-dependent PBE0, 6 runs (110 atoms): 280 to 1,529 s each on 16 vCPUs (AMD EPYC, Intel Xeon).", "melt and quench of the insulator on the channel with PET-MAD, 10 runs (229 atoms): 613 to 1,664 s each on 16 vCPUs (AMD EPYC, Intel Xeon).", "r²SCAN relaxation of the stack in our DFT code, 10 runs (229 atoms): 154 to 571 s each on 16 vCPUs (AMD EPYC, Intel Xeon)."]}